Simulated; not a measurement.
{"formula": "ScZrN2", "space_group": "P4/mmm", "property": "dilute substitutional solute", "of": {"solute": "Ga"}, "method": {"name": "r²SCAN supercell, relaxed in a fixed cell and corrected for its strain", "program": "dft", "known_error": "In pure non-magnetic metals, plain r²SCAN missed 22 measured heats of solution by 0.13 eV on average and up to 0.5, 32 changes of volume by 0.6 Å³ and up to 3.8, with transition metals' the worst, and 18 bindings with a vacancy by 0.07 eV and up to 0.2, and all three heats at saturation were 0.3 to 0.7 eV too high; no compound was checked."}, "notes": ["One atom of Ga took the place of one of Sc or Zr or N in a supercell of 68 atoms that repeats every 9.6 Å, and the atoms were relaxed in the fixed cell. Each of four unlike sites was calculated.", "An element's sites are numbered in the order in which the structure lists them."], "values": {"replaces": "Sc", "heat_of_solution_from_its_element_eV": 1.64, "chemical_potential_of_the_replaced_atom_for_that_heat_from_its_element_eV": -3.49, "heat_of_solution_at_saturation_eV": 1.92, "change_of_volume_Å3_per_solute_atom": -2.4}, "structure": {"cell": {"a": 3.213, "c": 4.532}, "sites": [["Sc", "1a", 0, 0, 0], ["Zr", "1d", 0.5, 0.5, 0.5], ["N", "1b", 0, 0, 0.5], ["N", "1c", 0.5, 0.5, 0]], "relaxed_in": "r²SCAN", "starting_structure": "a calculated one, made by putting other elements into a structure from the Materials Project or the Crystallography Open Database and relaxing it with the learned potential PET-OMat"}, "ground_state": {"method": "r²SCAN", "program": "dft", "energy_above_hull_meV_per_atom": 0, "magnetic_order": "none"}, "notes_on_the_results": {"notes": ["Its heat of solution on Sc is 1.64 eV, counted from α-Ga (space group Cmce). That is for the growth of the host that favours the solute most, with a chemical potential, counted from the element at 0 K, of −3.49 eV for Sc, in equilibrium with N₂ gas at 1000 K and 1 bar and solid ZrN from our own calculations. The heat would be 1.68 eV on Zr, 3.30 eV on N2 and 3.47 eV on N1, in the growth that favours each. So those differences needn't be site preferences. The Ga prefers the site of Sc to that of Zr by 0.11 eV where the host is grown poorest in Sc, the site of Zr to that of Sc by 0.03 eV where it is poorest in Zr, and the site of N2 to that of Zr by 1.17 eV where it is poorest in N. At saturation the heat on Sc is 1.92 eV, with chemical potentials, counted from the elements at 0 K, of 0.00 eV for Ga and −3.21 eV for Sc, in equilibrium with solid GaN from the Materials Project and solid ZrN from our own calculations. That heat depends on how stable solid ZrN really is, for which only a predicted structure was used. The higher the heat at saturation, the less dissolves.", "With the Ga on Sc, relaxing moves the nearest atoms: 6 N by 0.05 Å inwards. The Ga stays on the site, and as nearest neighbours has 6 N at 2.22 Å. By the cell's stress and the host's bulk modulus, each atom of Ga would shrink the crystal by 2.4 Å³, or 20% of a mean atom's volume. This state has no moments, and no run started with one on the solute.", "On Zr the Ga would change the volume by −4.1 Å³, and has 6 N at 2.22 Å. On N2 it would change the volume by +14.5 Å³, and has 4 Sc at 2.43 Å and 2 Zr at 2.43 Å. On N1 it would change the volume by +15.8 Å³, and has 2 Sc at 2.41 Å and 4 Zr at 2.42 Å.", "No site between the atoms was calculated. Each cell was relaxed again after the Ga had been pushed 0.3 Å off its place, so that no symmetry could hold it. That gained no more than 0.02 eV. A lower form may still have been missed. Zero-point motion and the entropy of vibrations are left out."]}, "run_times": {"this_property": ["Choice of a supercell: 4 s on 16 vCPUs (AMD EPYC).", "r²SCAN single point, 3 runs (4 atoms, 3,570 k-points): 61 s to 1.8 min each on 4 vCPUs (Intel Xeon), summing to 4.2 min.", "r²SCAN single point, 8 runs (68 atoms): from 48 s (3×3×3 k-mesh, spin-polarised) to 5.0 min (210 k-points) on 16 vCPUs, summing to 23 min.", "r²SCAN relaxation in a fixed cell, 12 runs (68 atoms, 3×3×3 k-mesh): from 42 s (4 steps) to 2.1 min (5 steps) on 16 vCPUs (Intel Xeon), summing to 17 min.", "Together these used 11 vCPU-hours.", "Its runs, timed or not, include those on the perfect crystal, but not any shared ones behind its elements' energies and its competing phases."]}}